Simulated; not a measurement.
{"formula": "KH", "space_group": "Fm-3m", "property": "relaxed structure and ground state", "method": {"name": "HSEsol", "program": "dft", "in_general": "The crystal is relaxed with density functional theory in a plane-wave PAW code, using HSEsol, a hybrid of PBEsol with a quarter of exact exchange at short range, with spin. DFT starts from a learned potential's guess (PET-MAD or PET-OMat) where that lies near the starting structure, and from the starting structure too where the guess goes far. A few collinear magnetic orders are tried wherever a moment survives, and the relaxation keeps the starting symmetry unless such an order lowers it. All this is at 0 K, for perfectly ordered crystals, without zero-point energy, spin–orbit coupling, a Hubbard U or long-range dispersion forces. Here r²SCAN relaxes each crystal first and searches its magnetic orders. HSEsol then relaxes it again on a coarser k-mesh, and its energy is corrected to the usual mesh by the change that r²SCAN shows between the two. In HSE06, where we tested it, that leaves an error of about 2 meV per atom in an insulator, and up to 20 in a metal. Where both functionals give a crystal no moments and a gap of over 0.15 eV, and r²SCAN shows that the coarser mesh displaces its structure, that is corrected in the same way.", "caveats": ["HSEsol keeps HSE06's screening length, which HSE06's authors chose partly by its agreement with 13 solids' measured band gaps, and this crystal may have been among them."]}, "structure": {"cell": {"a": 5.604}, "sites": [["K", "4a", 0, 0, 0], ["H", "4b", 0.5, 0.5, 0.5]], "relaxed_in": "HSEsol", "starting_structure": "a measured one from the Crystallography Open Database", "before_relaxation": {"space_group": "Fm-3m", "cell": {"a": 5.7}, "sites": [["K", "4a", 0, 0, 0], ["H", "4b", 0.5, 0.5, 0.5]]}}, "values": {"volume_Å3_per_atom": 22.0, "density_g_per_cm3": 1.51, "formation_energy_eV_per_atom": -0.248, "band_gap_eV": 4.35, "least_direct_gap_eV": 4.35, "magnetic_order": "none"}, "measured": ["Measured at an unlisted temperature: a = 5.700 Å (Wyckoff, Crystal Structures, volume 1, 1963; COD 9008653). The relaxed volume is 5.0% smaller."], "notes_on_the_results": {"notes": ["Relaxed KH: space group Fm-3m, 2 atoms in the primitive cell, 22.00 Å³ per atom, 1.51 g/cm³", "Neighbours: K has 6 H at 2.80 Å [KH₆ octahedron]. H has 6 K at 2.80 Å. The shortest K–K distance is 3.96 Å.", "Formation energy: −0.248 eV per atom, from bcc K (space group Im-3m) and H₂ molecules.", "Magnetism: no moments.", "r²SCAN had relaxed the crystal to 22.64 Å³ per atom.", "Band gap (HSEsol): 4.35 eV, direct, at L. On this structure r²SCAN's gap is 3.88 eV, and direct."]}, "run_times": {"this_calculation": ["r²SCAN single point, 3 runs (2 atoms): from 2 s (1,024 k-points) to 3 s (6×6×6 k-mesh, spin-polarised) on 4 vCPUs (AMD EPYC), summing to 7 s.", "r²SCAN relaxation, 2 runs (2 atoms): 3 s (9×9×9 k-mesh, 2 steps) and 4 s (6×6×6 k-mesh, 4 steps) on 4 vCPUs (AMD EPYC).", "HSEsol relaxation (2 atoms, 4×4×4 k-mesh, 4 steps): 6 s on 16 vCPUs (Intel Xeon).", "r²SCAN single point with band energies, 3 runs (2 atoms, 6×6×6 k-mesh): from 2 s (bands at 68 k-points) to 3 s (bands at 22 k-points) on 4 vCPUs (AMD EPYC), summing to 7 s.", "HSEsol single point with band energies (2 atoms, 5×5×5 k-mesh, bands at 1 k-point): 13 s on 16 vCPUs (AMD EPYC).", "Together these used 6.5 vCPU-minutes."]}}